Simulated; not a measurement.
{"formula": "Na4PbGe2Se6", "space_group": "C2", "property": "refractive index and optical absorption", "method": {"name": "r²SCAN+rVV10 by independent particles, moved to HSE06's gap, without excitons, local fields, phonons or spin–orbit coupling", "program": "dft", "known_error": "In our tests on 54 crystals with direct gaps over 1.2 eV, it missed the refractive index measured below the gap by 3% on average, while Abbe numbers were about a quarter too high, and absorption near the edge was often only half the measured."}, "notes": ["If p, d or f levels of Pb form a band edge, spin–orbit coupling mixes them, which can shrink the spread between polarisations.", "The onsets share the error of HSE06's gap. In our tests on 150 semiconductors to which it gave 1 to 4 eV, HSE06 missed the measured gap by 0.3 eV on average, and was up to about 1 eV too narrow in ionic ones.", "Coordinates of k are in the reciprocal axes of the conventional cell.", "The remaining notes are on the crystal's structure and ground state.", "With spin–orbit coupling a gap in r²SCAN+rVV10 is usually too narrow, so it needn't be nearer the real one than the gap without."], "caution": "Some of these results are doubtful; see the notes after them.", "values": {"refractive_index_at_long_wavelengths": 2.51, "electronic_permittivity": 6.29, "refractive_index_at_589_nm": 2.77, "refractive_index_at_589_nm_by_polarisation": {"nearly perpendicular to the ab plane": 2.73, "along b": 2.79, "at 4° from a": 2.79}, "birefringence_at_long_wavelengths": 0.122, "birefringence_at_589_nm": 0.056, "abbe_number": null, "onset_of_direct_absorption_at_1_per_μm_eV": 2.3, "onset_above_band_gap_eV": 0.12, "onset_of_direct_absorption_at_10_per_μm_eV": 2.94, "direct_absorption_at_589_nm_per_μm": 0, "efficiency_of_an_ideal_solar_cell_0.5_μm_thick_by_direct_absorption_percent": 15.3}, "structure": {"cell": {"a": 7.087, "b": 12.241, "c": 7.946, "beta": 107.24}, "sites": [["Na", "2a", 0, 0, 0], ["Na", "2a", 0, 0.3218, 0], ["Na", "2a", 0, 0.6523, 0], ["Na", "2b", 0, 0.4906, 0.5], ["Pb", "2b", 0, 0.1593, 0.5], ["Ge", "4c", 0.0517, 0.8251, 0.6593], ["Se", "4c", 0.234, 0.8268, 0.2469], ["Se", "4c", 0.2386, 0.6642, 0.7503], ["Se", "4c", 0.2457, 0.983, 0.7525]], "relaxed_in": "r²SCAN+rVV10", "starting_structure": "a guess, made by putting other elements into another crystal's structure, and relaxing or resizing it with learned potentials"}, "ground_state": {"method": "r²SCAN+rVV10", "program": "dft", "energy_above_hull_meV_per_atom": 0, "magnetic_order": "none"}, "notes_on_the_results": {"notes": ["Every transition is moved up by 0.40 eV, which makes the least direct gap 2.20 eV, as in HSE06. That is also its band gap, to within 0.02 eV.", "The transition across r²SCAN+rVV10's least direct gap, at the zone-boundary point k = (0, 0, 0.5), is allowed: its Kane energy 2|p|²/m is 1.08 eV, as a mean over polarisations.", "Some polarisation reaches 1 per μm at 2.21 eV, and at 2.70 eV all of them do, a spread of 0.49 eV. The first polarisation lies nearly perpendicular to the ab plane and the last along b, 90° apart.", "Up to 9 eV, the mean ε₂, smoothed by 0.1 eV, has peaks of 11 at 4.7 eV and 6.9 at 7.8 eV.", "The mean index rises by 0.2541 from 656 to 486 nm, for an Abbe number of 7.0, which doesn't count, since the crystal absorbs at or near those wavelengths.", "Sunlight (AM1.5G) offers 11.0 mA/cm² above the band gap of 2.18 eV, of which a film 500 nm thick on a mirror, with no reflection at its front, absorbs 8.9. With only the radiative loss of a perfect absorber with that gap, a film's efficiency would be 15.3%.", "Spin–orbit coupling, which is left out, narrows the least direct gap by 0.12 eV, and may move the onsets by as much. The absorption at 589 nm could then be much stronger.", "The remaining notes are on the crystal's structure and ground state.", "Spin–orbit coupling narrows the gap in r²SCAN+rVV10 little, if at all. In our tests on such compounds of Pb, Bi or Po, that gap was typically 20 to 30% narrower than HSE06's, which may itself be too wide."]}, "run_times": {"this_property": ["HSE06 single point with band energies (13 atoms, 30 k-points, bands at 6 k-points): 22 s on 16 vCPUs (AMD EPYC).", "r²SCAN+rVV10 single point with independent-particle optics (13 atoms, 60 k-points, 30-point k-mesh for the optics, 147 bands, k·p interpolation between the k-points): 2.9 min on 4 vCPUs (Intel Xeon).", "r²SCAN+rVV10 single point with independent-particle optics (13 atoms, 60 k-points, 1 k-point for the optics, 24 empty bands): 1.7 min on 4 vCPUs (Intel Xeon).", "Together these used 24 vCPU-minutes."]}}